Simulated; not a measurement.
{"formula": "MgZnSe2", "space_group": "P-4m2", "property": "a dopant's or impurity's charge states, levels and formation energy", "of": {"defect": "Ag on Zn's site"}, "series": ["Guests on Zn's site in MgZnSe2 (P-4m2)", "Ag on Zn's site in different crystals"], "results": {"r²SCAN+rVV10": {"method": {"name": "r²SCAN+rVV10 supercell at one k-point, searched from several starting structures in PBEsol, corrected for its size, and set against HSE06's band edges, with the energies of the states that are stable or nearly so from a larger supercell of 96 atoms", "program": "VASP 6.6.1 for the supercells and the alignment of the band edges, and our DFT code for the host's permittivities, gap in HSE06 and competing phases, with our own scripts for the search, the relaxations and the size correction", "known_error": "As it's run here, against 33 measured levels of 4d and 5d metals on a site (21 in Si or Ge), this method was 0.18 eV off on average, or 14% of the gap (35% at worst), and mostly too high, where guessing mid-gap is 26% off. Any that it didn't find in the gap (5) count as at its edge. That passed our mark. As it's run here, 23 levels of single acceptors were 0.20 eV from measured ones on average, or 48% of their mean depth, and mostly too deep. It gave no value for 1 more, which may be the harder ones. The tests of the method as it's run here weren't blind: the calculation, and our rules for which values count, were refined after results on those cases had been seen, though nothing was fitted to them. With earlier builds and no larger supercell, a blind test missed our pass mark on 15 acceptors, whose depths were 0.20 eV from measured ones on average (75% of the mean depth), and mostly too large. Localised holes have come out as much as 0.8 eV too deep, which for Zn in Ga₂O₃ was 108% of the measured depth. Formation energies were checked only for 8 interstitial 3d metals in Si, and were 0.43 eV (16%) from measured ones on average, and mostly too low.", "formation_energies": "They are VASP's, all raised by 0.02 eV, which is our DFT code's difference from it on single points at a charge of −1, each with its own elements. That is because VASP's PAW files here are lighter."}, "values": {"host_band_gap_in_HSE06_eV": 2.94, "stable_charges": [0, -1], "further_charges_may_be_stable": true, "transition_levels": [{"charges": "0/-1", "rests_on": "the carrier's orbital in the distorted cell without it, which avoids self-interaction", "above_valence_band_eV": 1.08, "below_conduction_band_eV": 1.86, "kind": "hole localised at the defect"}], "formation_energy_with_fermi_level_at_valence_band_top_eV": {"0": 0.78, "-1": 1.86}, "formation_energy_with_fermi_level_in_mid_gap_eV": 0.39, "growth_for_these_energies": {"favours_the_defect": "most", "chemical_potentials_from_elements_at_0_K_eV": {"Ag": -0.15, "Zn": -1.59}, "in_equilibrium_with": ["the phases into which the crystal would decompose, in its place", "solid Ag₂Se from the Materials Project", "solid ZnSe from the Materials Project", "solid MgSe₂ from the Materials Project", "solid MgSe from the Materials Project"]}, "unpaired_electrons": {"0": 1, "-1": 0}}, "bader_charges": {"method": "Bader's partition of r²SCAN+rVV10's density in our DFT code, on VASP's structures and spins, in units of e. They are usually much smaller than formal charges.", "by_the_cell's_charge": {"−1": {"guest": 0.29, "atom_that_it_replaces": 0.85, "nearest_neighbours": [{"element": "Se", "count": 4, "mean_charge": -1.27, "in_the_perfect_crystal": -1.25}]}}}, "second_code": {"method": "Our DFT code repeated the stable states in r²SCAN+rVV10 as single points on VASP's structures and spins, with its own PAW files and its own energies of the elements. It then searched each for a lower electronic state, with the spin free and the atoms held. The structures, the band edges, any change in a larger supercell and any hydrogen-like estimate are taken from the first calculation, so those aren't checked. For a localised carrier only the closed shell at its structure was repeated, since its energy is taken from that.", "levels_above_valence_band": {"(0/−1)": {"VASP_eV": 1.08, "dft_eV": 1.07, "difference_as_percent_of_the_gap": -0.4}}, "formation_energy_from_the_elements_in_mid_gap": {"VASP_eV": 1.81, "dft_eV": 1.82, "difference_as_percent": 1.0}, "search_by_charge": {"−1": "It found no state more than 0.05 eV lower."}}}, "HSE06": {"method": {"name": "HSE06 supercell at one k-point, with the atoms relaxed from where r²SCAN+rVV10 left them after a search in PBEsol, and corrected for its size, with r²SCAN+rVV10's changes of energy in a larger supercell of 96 atoms", "program": "Our DFT code, after the semilocal runs in VASP 6.6.1, with our own scripts for the search, the relaxations and the size correction", "known_error": "As it's run here, against 33 measured levels of 4d and 5d metals on a site (21 in Si or Ge), this method was 0.12 eV off on average, or 10% of the gap (32% at worst), and mostly too high, where guessing mid-gap is 26% off. Any that it didn't find in the gap (6) count as at its edge. That passed our mark. As it's run here, 22 levels of single acceptors were 0.12 eV from measured ones on average, or 29% of their mean depth. It gave no value for 2 more, which may be the harder ones. The tests of the method as it's run here weren't blind: the calculation, and our rules for which values count, were refined after results on those cases had been seen, though nothing was fitted to them. It usually binds a localised hole less deeply than the study in r²SCAN does."}, "values": {"host_band_gap_eV": 2.94, "stable_charges": [0, -1], "further_charges_may_be_stable": true, "transition_levels": [{"charges": "0/-1", "above_valence_band_eV": 0.7, "below_conduction_band_eV": 2.24}], "capture_of_a_carrier": {"charge_before": 0, "captures": "electron", "zero_phonon_line_eV": 2.24, "relaxation_energy_eV": 0.25, "mean_phonon_energy_meV": 31, "huang_rhys_factor": 7.9, "classical_barrier_to_nonradiative_capture_eV": 4.01, "emission_peak_if_radiative_eV": 1.99, "emission_width_at_300_K_eV": 0.28}}}, "DD-RSH-CAM": {"method": {"name": "DD-RSH-CAM supercell at one k-point, with the atoms relaxed from where r²SCAN+rVV10 left them after a search in PBEsol, and corrected for its size, with r²SCAN+rVV10's changes of energy in a larger supercell of 96 atoms", "program": "Our DFT code, after the semilocal runs in VASP 6.6.1, with our own scripts for the search, the relaxations and the size correction", "known_error": "As it's run here, against 31 measured levels of 4d and 5d metals on a site (21 in Si or Ge), this method was 0.17 eV off on average, or 13% of the gap (32% at worst), and mostly too high, where guessing mid-gap is 25% off. Any that it didn't find in the gap (6) count as at its edge. That passed our mark. It gave no value for 2 more. As it's run here, 20 levels of single acceptors were 0.53 eV from measured ones on average, or 122% of their mean depth, and mostly too deep. We count that as a miss. It gave no value for 4 more, which may be the harder ones. The tests of the method as it's run here weren't blind: the calculation, and our rules for which values count, were refined after results on those cases had been seen, though nothing was fitted to them. Localised holes have come out over 1 eV too deep, which for Li in MgO is over 150% of the measured depth."}, "values": {"host_band_gap_eV": 3.75, "stable_charges": [2, 1, 0, -1], "further_charges_may_be_stable": true, "transition_levels": [{"charges": "+2/+1", "above_valence_band_eV": 0.13, "below_conduction_band_eV": 3.62}, {"charges": "+1/0", "above_valence_band_eV": 0.28, "below_conduction_band_eV": 3.47}, {"charges": "0/-1", "above_valence_band_eV": 0.98, "below_conduction_band_eV": 2.77}], "capture_of_a_carrier": {"charge_before": 0, "captures": "electron", "zero_phonon_line_eV": 2.77, "relaxation_energy_eV": 0.26, "mean_phonon_energy_meV": 31, "huang_rhys_factor": 8.5, "classical_barrier_to_nonradiative_capture_eV": 5.95, "emission_peak_if_radiative_eV": 2.51, "emission_width_at_300_K_eV": 0.29}}}}, "agreement": "The functionals r²SCAN+rVV10, HSE06 and DD-RSH-CAM agree that this defect can turn negative (an acceptor level), but not on whether it can also turn positive (a donor level): in r²SCAN+rVV10 and HSE06 it is stable at a charge of 0 and −1; in DD-RSH-CAM at +2, +1, 0 and −1. A level counts here however deep it is, and needn't dope the crystal. In r²SCAN+rVV10 a state at a disputed charge isn't counted, so that difference may not be real. Further charges may be stable in each. The one level that can be compared is (0/−1): r²SCAN+rVV10, HSE06 and DD-RSH-CAM put it 37%, 24% and 26% of the way up their gaps, and differ by 13% of the gap. These results aren't independent: the hybrids start from r²SCAN+rVV10's structures and spins, or from each other's, and try no other charge, and r²SCAN+rVV10 takes HSE06's band edges.", "formation_energy_from_the_elements_in_mid_gap": {"about": "The guest comes from its element at 0 K, and any atom that it replaces returns to its own, so no compound limits their chemical potentials. The Fermi level is in the middle of HSE06's gap, and each method has its own lowest charge there. The elements have r²SCAN's structures and magnetic orders in each method, but for weak moments and moves worth under 0.05 eV, and any change that r²SCAN found in a larger supercell is added in each. Unless it's noted otherwise, the r²SCAN and rev-vdW-DF2 values are VASP's, shifted by our DFT code's difference from it on single points in r²SCAN. The HSE06 value comes from the same code and supercells as its levels, with no dispersion forces. The rev-vdW-DF2 value comes from single points in VASP on r²SCAN's structures and spins, at each charge within 0.5 eV of the lowest in r²SCAN. HSE06's and rev-vdW-DF2's formation energies haven't been checked against measurements.", "r²SCAN+rVV10": {"program": "VASP, shifted towards our DFT code", "charge": -1, "energy_eV": 1.82}, "HSE06": {"program": "our DFT code", "charge": -1, "energy_eV": 1.82, "by_charge_with_fermi_level_at_valence_band_top_eV": {"0": 2.58, "−1": 3.29}}, "rev-vdW-DF2": {"program": "VASP, shifted towards our DFT code", "charge": -1, "energy_eV": 1.8}, "agreement": {"on_the_sign": "they agree", "spread_eV": 0.02, "spread_as_percent_of_the_mean_size": 1}}, "explaining_quantities": {"about": "These are for the first supercell, and the charges that came out stable, except those whose energy is only an estimate. Each functional relaxes from the last one's structure, and stops once it's predicted to gain under 8 meV more (16 in r²SCAN, after its first step), so distances may be a few hundredths of an Å off its own minimum, or still the last one's. One k-point can split bonds that should be equal, by as much as 6% for a soft centre in a narrow gap, and so a splitting of that size doesn't show a real distortion. A guest's move off its site may be false too. Orbitals are Kohn–Sham ones at the supercell's one k-point, which misses the band edges, and count from that functional's own valence-band top with no correction for the cell's charge, so they aren't transition levels. The nearest atoms needn't all be bonded.", "host_band_edges_on_r²SCAN+rVV10's_structure_with_the_mean_potentials_aligned": {"r²SCAN+rVV10": {"valence_band_top_eV": 0.0, "conduction_band_bottom_eV": 2.42}, "HSE06": {"valence_band_top_eV": -0.35, "conduction_band_bottom_eV": 2.6}}, "host_static_permittivity_in_r²SCAN_principal_values": [7.8, 8.1, 8.1], "r²SCAN+rVV10": {"moments_and_shares": "within VASP's atomic spheres", "nearest_atoms_of_the_replaced_atom_Å": {"Se": [2.47, 2.47, 2.47, 2.47]}, "by_charge": {"0": {"nearest_atoms_Å": {"Se": [2.59, 2.59, 2.6, 2.61]}, "guest_off_its_site_Å": 0.03, "largest_move_of_a_host_atom_Å": 0.16, "percent_of_the_trapped_carrier_on_the_guest": 35}, "-1": {"nearest_atoms_Å": {"Se": [2.63, 2.63, 2.63, 2.64]}, "guest_off_its_site_Å": 0.02, "largest_move_of_a_host_atom_Å": 0.17, "the_cell's_moment_μB": 0, "highest_filled_orbital": {"eV": 0.48, "percent_on_the_guest": 32}, "lowest_empty_orbital": {"eV": 3.49, "percent_on_the_guest": 1}}}}, "HSE06": {"moments_and_shares": "Hirshfeld's and Voronoi's, in our DFT code", "nearest_atoms_of_the_replaced_atom_Å": {"Se": [2.47, 2.47, 2.47, 2.47]}, "by_charge": {"0": {"no_atom_moved_in_this_functional": true, "nearest_atoms_Å": {"Se": [2.59, 2.59, 2.6, 2.62]}, "guest_off_its_site_Å": 0.03, "largest_move_of_a_host_atom_Å": 0.16, "the_cell's_moment_μB": 1, "moment_on_the_guest_μB": 0.19, "highest_filled_orbital": {"eV": 0.05, "percent_on_the_guest": 13}, "lowest_empty_orbital": {"eV": 0.68, "percent_on_the_guest": 20}}, "-1": {"no_atom_moved_in_this_functional": true, "nearest_atoms_Å": {"Se": [2.63, 2.63, 2.63, 2.64]}, "guest_off_its_site_Å": 0.02, "largest_move_of_a_host_atom_Å": 0.17, "the_cell's_moment_μB": 0, "highest_filled_orbital": {"eV": 0.39, "percent_on_the_guest": 18}, "lowest_empty_orbital": {"eV": 4.07, "percent_on_the_guest": 1}}}}, "DD-RSH-CAM": {"moments_and_shares": "Hirshfeld's and Voronoi's, in our DFT code", "nearest_atoms_of_the_replaced_atom_Å": {"Se": [2.48, 2.48, 2.48, 2.48]}, "by_charge": {"+2": {"nearest_atoms_Å": {"Se": [2.46, 2.47, 2.74, 2.84]}, "guest_off_its_site_Å": 1.02, "largest_move_of_a_host_atom_Å": 0.91, "the_cell's_moment_μB": 1, "moment_on_the_guest_μB": 0.23, "highest_filled_orbital": {"eV": -0.17, "percent_on_the_guest": 6}, "lowest_empty_orbital": {"eV": 1.0, "percent_on_the_guest": 23}}, "+1": {"nearest_atoms_Å": {"Se": [2.53, 2.56, 2.64, 2.66]}, "guest_off_its_site_Å": 0.13, "largest_move_of_a_host_atom_Å": 0.18, "the_cell's_moment_μB": 2, "moment_on_the_guest_μB": 0.27, "highest_filled_orbital": {"eV": -0.17, "percent_on_the_guest": 9}, "lowest_empty_orbital": {"eV": 1.06, "percent_on_the_guest": 15}}, "0": {"nearest_atoms_Å": {"Se": [2.6, 2.61, 2.61, 2.61]}, "guest_off_its_site_Å": 0.03, "largest_move_of_a_host_atom_Å": 0.15, "the_cell's_moment_μB": 1, "moment_on_the_guest_μB": 0.17, "highest_filled_orbital": {"eV": 0.05, "percent_on_the_guest": 13}, "lowest_empty_orbital": {"eV": 1.25, "percent_on_the_guest": 17}}, "-1": {"nearest_atoms_Å": {"Se": [2.62, 2.62, 2.63, 2.63]}, "guest_off_its_site_Å": 0.02, "largest_move_of_a_host_atom_Å": 0.16, "the_cell's_moment_μB": 0, "highest_filled_orbital": {"eV": 0.37, "percent_on_the_guest": 14}, "lowest_empty_orbital": {"eV": 4.89, "percent_on_the_guest": 1}}}}}, "structure": {"host": {"relaxed_in": "r²SCAN+rVV10", "relaxed_by": "our DFT code", "cell": {"a": 4.081, "c": 5.816}, "sites": [["Mg", "1a", 0, 0, 0], ["Zn", "1c", 0.5, 0.5, 0.5], ["Se", "2g", 0, 0.5, 0.2628]], "starting_structure": "an ordered model of a disordered alloy, made by putting other elements into a structure from the Materials Project or the Crystallography Open Database and relaxing it with the learned potential PET-OMat"}, "defect_in_r²SCAN+rVV10": {"supercell_vectors_Å": [[-4.081, -8.161, -5.816], [4.081, -8.161, 5.816], [-8.161, 4.081, 5.816]], "the_16_nearest_atoms_from_the_guest_by_charge_Å": {"0": [["Se", 0.03, 2.1, 1.51], ["Se", 0.02, -2.09, 1.52], ["Se", -2.16, -0.01, -1.44], ["Se", 2.19, 0.01, -1.43], ["Zn", 0.03, -4.05, 0.0], ["Zn", 0.01, 4.05, -0.01], ["Mg", -2.04, 2.03, -2.91], ["Mg", -2.05, -2.04, -2.92], ["Mg", 2.08, -2.03, -2.91], ["Zn", -4.12, -0.01, -0.01], ["Mg", 2.08, 2.04, -2.92], ["Zn", 4.14, 0.01, 0.0], ["Mg", -2.07, 2.04, 2.95], ["Mg", -2.07, -2.03, 2.97], ["Mg", 2.11, -2.03, 2.97], ["Mg", 2.11, 2.05, 2.96]], "-1": [["Se", -2.19, 0.01, -1.46], ["Se", 2.19, 0.02, -1.46], ["Se", 0.0, -2.17, 1.49], ["Se", -0.01, 2.18, 1.48], ["Zn", 0.01, -4.08, 0.04], ["Mg", 2.05, -2.02, -2.9], ["Zn", -0.02, 4.1, 0.04], ["Mg", -2.08, -2.02, -2.9], ["Mg", 2.06, 2.05, -2.9], ["Mg", -2.07, 2.05, -2.9], ["Mg", 2.04, -2.05, 2.92], ["Mg", -2.04, -2.04, 2.93], ["Zn", 4.11, 0.02, -0.01], ["Zn", -4.12, 0.01, -0.03], ["Mg", 2.03, 2.08, 2.92], ["Mg", -2.05, 2.08, 2.92]]}}}, "notes": {"on all the methods": ["Charges from +3 to −3 were calculated, in a supercell of 48 atoms whose images lie 10.8 Å apart. There, at one mean-value k-point, away from Γ, VASP relaxed 41 defect structures with PBEsol, and then, with r²SCAN+rVV10, the best at each charge that the defect held. A relaxation stops, often at its first step in the second functional, once it is predicted to gain under 4 meV more in the first or 8 meV in the second (16 after its first step), and that gain is counted. One that runs out of steps may have up to 50 meV left. The size correction (after Kumagai and Oba) uses a static permittivity of 7.8 to 8.1 by axis. Of the structures in PBEsol, 12 began from random distortions, at charges of +1, 0 and −1. Where PBEsol left other forms near the best there, the lowest few were relaxed in r²SCAN+rVV10 too. Last, four in PBEsol began from the best structure of a nearby charge. That stage found no clearly lower state that is counted.", "Only the nearest neighbours are listed, so longer bonds may be left out.", "Every value leaves out spin–orbit coupling, which in r²SCAN+rVV10 narrows the host's gap by 0.12 eV (5%).", "The host was relaxed with its symmetry kept. On a coarser k-mesh that both codes took, VASP's gap with the supercell's PAW files differs from our DFT code's in HSE06 by −0.015 eV (−0.5%), and in DD-RSH-CAM by −0.023 eV (−0.6%).", "DD-RSH-CAM's share of exact exchange comes from the electronic permittivity in r²SCAN, and wasn't made self-consistent. Fitted to the screening in the random-phase approximation on r²SCAN's bands, its inverse range is 1.19 Å⁻¹.", "The search can still miss a lower structure. In 91 settled defects of a random sample, twelve further random starting structures at each charge that they held lowered the least energy at some Fermi level by over 0.1 eV in 11, in r²SCAN's first supercell. The median of those falls was 0.4 eV (17% of the gap), and the largest 1.9 eV. Counting unstable charges too, 27 of 424 states fell by over 0.1 eV. This record's values include no such further random structures.", "To scale any error here, 0.1 eV is 3.4% of this crystal's gap in HSE06. The tests and other runs of ours that the methods' notes cite mostly used earlier builds of the programs."], "on r²SCAN+rVV10": ["Aligned by the mean electrostatic potential, HSE06's valence-band top lies 0.35 eV below r²SCAN+rVV10's, and its conduction-band bottom 0.18 eV above r²SCAN+rVV10's, whose gap is 2.42 eV with the supercell's settings. Unless it is said below, a deep level stays put while those edges move, so its depth changes by that edge's shift.", "With r²SCAN+rVV10, VASP also relaxed the states that are stable or nearly so in a larger supercell, of 96 atoms whose images lie 14.2 Å apart, and corrected them likewise. That changed their energies by +0.04 eV at 0, −0.02 eV at 0 with the hole trapped, −0.02 eV at 0 with the hole trapped in another way and −0.03 eV at −1. The results include those changes, while the structures and the relaxation that follows a capture are the first cell's. Any other charge takes the change of the nearest one that was repeated without a trapped carrier. Counting from the valence-band top, the first cell alone gave (0/−1) at 1.09 eV.", "At the level (0/−1) the hole is localised on and around one Ag (one with 4 Se neighbours). Its energy is taken from the orbital that it empties, in the distorted cell with that orbital filled, since r²SCAN would spread it out, and moves with the valence-band top from r²SCAN to HSE06. It isn't known whether the defect can turn positive, since no starting structure put a second hole into the first one's distortion.", "At a charge of −1, it has 4 Se at 2.63 Å, where Zn had 4 Se at 2.46 Å. At a charge of 0 the defect has the localised hole. 35% of its orbital is on one Ag, with 39% in all on two Se nearby. The Ag's 4 bonds to Se, of 2.63 Å, shorten by between 0.02 and 0.05 Å.", "These energies put the crystal 29 meV per atom above its competing phases of other formulas, which is within the functional's error, so it is taken as level with them, which narrows the chemical potentials' range or fixes them.", "The following capture's numbers are only for information, and aren't settled, since the carrier is loosely trapped, and in an earlier test in GaN such a one's emission came out 0.8 eV too low, or 23% of its gap. At a charge of 0 the defect can capture an electron from the conduction-band bottom, which frees 1.86 eV. The atoms then move, by 1.8 amu^½ Å in mass-weighted distance, and give 0.24 eV to phonons, so the emission peaks at 1.62 eV. Of that relaxation, 0.11 eV is the correction for the cell's size, mostly for the ions' polarisation beyond it. The motion and its forces are only those within the cell. By the forces that set off that motion, the phonons' mean energy is 31 meV, and so the Huang–Rhys factor is 7.8. That makes the band 0.20 eV wide at half its height in the cold, and 0.28 eV at 300 K. The two states' parabolas cross 2.7 eV up, which is the classical barrier to capture without light. Any error in HSE06's gap passes into these energies.", "Where Ag has a partly filled d or f shell, its levels are less sure, since r²SCAN misplaces such a shell.", "These further numbers aren't settled. A state at a charge of +1 isn't counted, since this method can't put a further, loosely held hole on the same footing as the trapped first one. If it is counted, then by r²SCAN+rVV10's own states, at +3, +2, +1, 0 and −1, without the trapped one, (+1/0) lies 0.24 eV above the valence-band top.", "With the Fermi level less than 1.08 eV below the conduction-band bottom its energy is below zero, so it would form until it had pushed the Fermi level back.", "In GaN, two holes that spread as far over their neighbours as this one still came out about 0.2 eV too deep, or 6% of its gap, in the larger supercell. HSE06 often makes so wide a gap too narrow, by a few tenths of an eV or, in the widest, by over 2 eV, so levels may lie further from one edge or both than is given, and one just inside the true gap may be missed. The edges' error also passes into the formation energies of charged states, and of those with a shallow or localised carrier.", "The chemical potentials rest on energies at 0 K in r²SCAN+rVV10, by our DFT code, of the elements, the host and any competing phases, each relaxed within its symmetry and searched for lower magnetic states in small cells. Those phases were picked from lists of known and predicted crystals by earlier calculations and learned potentials' estimates, so one may have been missed. Unmeasured cells that seem to be only the host with a little of the guest weren't counted."], "on HSE06": ["Our DFT code then relaxed the perfect cell and six of the defect's structures in HSE06, on the same lattice but without dispersion forces. The perfect cell's atoms moved by up to 0.01 Å, which gained 0.00 eV, and the defect's structures were given the same moves beforehand. The valence-band top and the gap of 2.94 eV are HSE06's by our DFT code for the crystal's own cell, whose atoms were relaxed likewise, but on a k-mesh and with its symmetry kept. That hardly changed the gap.", "At each structure's end our DFT code searched for a lower electronic state, with the net spin free. The atoms were held in that search, so it can miss a state that is lower only once they have moved. For the states that count it found none more than 0.03 eV lower.", "With r²SCAN+rVV10, VASP also relaxed the states that are stable or nearly so in a larger supercell, of 96 atoms whose images lie 14.2 Å apart, and corrected them likewise. That changed their energies by −0.02 eV at 0 and −0.03 eV at −1. HSE06 wasn't run in that cell, and its energies at those charges are given the same changes. Any other charge takes the change of the nearest one that was repeated without a trapped carrier. Where its own hole is spread and not trapped, that state takes the change of the one without it.", "As the Fermi level rises through the gap, the defect's charge goes from 0 to −1. (0/−1) lies 0.70 eV above the valence-band top and 2.24 eV below the conduction-band bottom. No positive state was found to be stable in the gap (but no starting structure put a second hole into the first one's distortion).", "Counting from the valence-band top, the study from r²SCAN+rVV10's energies, in the same gap, has (0/−1) at 1.08 eV. That study's energy at a charge of 0 isn't plain r²SCAN's, whose self-interaction tends to spread a carrier. The trapped hole's energy is taken from its orbital, as calculated in the same structure without that carrier.", "At a charge of −1, it has 4 Se at 2.63 Å, where Zn had 4 Se at 2.47 Å. At a charge of 0, with one unpaired electron and 66% of the atoms' spin on two Se and one Ag, it has 4 Se at 2.60 Å, where Zn had 4 Se at 2.47 Å.", "The defect's own relaxation in HSE06 gained 0.01 eV at +2, 0.02 eV at +1, 0.00 eV at 0 and 0.00 eV at −1. With self-interaction taken out, the study in r²SCAN traps a hole 1.08 eV from the valence-band top, at a charge of 0. Methods can differ by half an eV or more on such a carrier, even on one structure.", "At a charge of 0 the defect can capture an electron from the conduction-band bottom, which frees 2.24 eV. The atoms then move, by 1.8 amu^½ Å in mass-weighted distance, and give 0.25 eV to phonons, so the emission peaks at 1.99 eV. Of that relaxation, 0.11 eV is the correction for the cell's size, mostly for the ions' polarisation beyond it. The motion and its forces are only those within the cell. By the forces that set off that motion, the phonons' mean energy is 31 meV, and so the Huang–Rhys factor is 7.9. That makes the band 0.21 eV wide at half its height in the cold, and 0.28 eV at 300 K. The two states' parabolas cross 4.0 eV up, which is the classical barrier to capture without light. Any error in HSE06's gap passes into these energies. Stiff modes rule the phonons' mean energy, so the Huang–Rhys factor is a lower bound. This isn't the light of a transition within Ag's own d or f shells, which wasn't calculated. This hybrid's light, as it's calculated here, wasn't checked against measurement.", "Where Ag has a partly filled d or f shell, its levels are less sure, since its starting structures and spins come from semilocal functionals, and a hybrid too can misplace such a shell.", "These further numbers aren't settled. A state at a charge of +3 isn't counted, since a carrier is held only weakly or loosely, and a distortion that wasn't calculated might trap it. If it is counted, then by HSE06's own states, at +3, +2, +1, 0 and −1, the uncounted state at a charge of +3 misses being stable by 1.22 eV.", "HSE06 often makes so wide a gap too narrow, by a few tenths of an eV or, in the widest, by over 2 eV, so levels may lie further from one edge or both than is given, and one just inside the true gap may be missed."], "on DD-RSH-CAM": ["Our DFT code then relaxed the perfect cell and six of the defect's structures in DD-RSH-CAM, on the same lattice but without dispersion forces. The perfect cell's atoms moved by up to 0.02 Å, which gained 0.04 eV, and the defect's structures were given the same moves beforehand. The valence-band top and the gap of 3.75 eV are DD-RSH-CAM's by our DFT code for the crystal's own cell, whose atoms were relaxed likewise, but on a k-mesh and with its symmetry kept. That widened the gap by 0.01 eV. DD-RSH-CAM's share of exact exchange falls from 100% at short range to 19% at long range, which is the inverse of the crystal's electronic permittivity, and is half way between at 0.4 Å.", "At each structure's end our DFT code searched for a lower electronic state, with the net spin free. The atoms were held in that search, so it can miss a state that is lower only once they have moved. For the states that count it found none more than 0.03 eV lower.", "With r²SCAN+rVV10, VASP also relaxed the states that are stable or nearly so in a larger supercell, of 96 atoms whose images lie 14.2 Å apart, and corrected them likewise. That changed their energies by −0.02 eV at 0 and −0.03 eV at −1. DD-RSH-CAM wasn't run in that cell, and its energies at those charges are given the same changes. Any other charge takes the change of the nearest one that was repeated without a trapped carrier. Where its own hole is spread and not trapped, that state takes the change of the one without it.", "As the Fermi level rises through the gap, the defect's charge goes from +2 to +1, then 0, then −1. (+2/+1) lies 0.13 eV above the valence-band top and 3.62 eV below the conduction-band bottom. (+1/0) lies 0.28 eV above the valence-band top and 3.47 eV below the conduction-band bottom. (0/−1) lies 0.98 eV above the valence-band top and 2.77 eV below the conduction-band bottom.", "Counting from the valence-band top, the study from r²SCAN+rVV10's energies, in HSE06's gap of 2.9 eV, has (0/−1) at 1.08 eV. That puts (0/−1) 1.86 eV below HSE06's conduction-band bottom. That study's energy at a charge of 0 isn't plain r²SCAN's, whose self-interaction tends to spread a carrier. The trapped hole's energy is taken from its orbital, as calculated in the same structure without that carrier.", "At a charge of −1, it has 4 Se at 2.63 Å, where Zn had 4 Se at 2.47 Å. At a charge of 0, with one unpaired electron and 71% of the atoms' spin on two Se and one Ag, it has 4 Se at 2.61 Å, where Zn had 4 Se at 2.47 Å. At a charge of +1, with two unpaired electrons and 70% of the atoms' spin on three Se and one Ag, it has 4 Se at 2.53 to 2.66 Å, where Zn had 4 Se at 2.47 Å. At a charge of +2, with one unpaired electron and 74% of the atoms' spin on three Se and one Ag, it has 4 Se at 2.46 to 2.84 Å, where Zn had 4 Se at 2.47 Å, and lies 1.0 Å off the site, and 2 Se atoms have moved 0.8 to 0.9 Å towards the defect's site, and two Se have formed a bond of 2.40 Å.", "At a charge of +3 it can rearrange, but the best such structure that was found misses being stable by 0.56 eV where it comes nearest: it has 3 Se at 2.42 to 2.49 Å, where Zn had 4 Se at 2.47 Å (of which 1 Se is now 3.63 Å away), and lies 1.3 Å off the site, and one Se atom has moved 1.8 Å towards the defect's site, and two Se have formed a bond of 2.32 Å.", "The defect's own relaxation in DD-RSH-CAM gained 0.46 eV at +3, 0.03 eV at +2, 0.07 eV at +1, 0.00 eV at 0 and 0.00 eV at −1. With self-interaction taken out, the study in r²SCAN traps a hole 1.08 eV from the valence-band top, at a charge of 0. Methods can differ by half an eV or more on such a carrier, even on one structure.", "At a charge of 0 the defect can capture an electron from the conduction-band bottom, which frees 2.77 eV. The atoms then move, by 1.9 amu^½ Å in mass-weighted distance, and give 0.26 eV to phonons, so the emission peaks at 2.51 eV. Of that relaxation, 0.11 eV is the correction for the cell's size, mostly for the ions' polarisation beyond it. The motion and its forces are only those within the cell. By the forces that set off that motion, the phonons' mean energy is 31 meV, and so the Huang–Rhys factor is 8.5. That makes the band 0.21 eV wide at half its height in the cold, and 0.29 eV at 300 K. The two states' parabolas cross 5.9 eV up, which is the classical barrier to capture without light. Any error in DD-RSH-CAM's gap passes into these energies. Stiff modes rule the phonons' mean energy, so the Huang–Rhys factor is a lower bound. This isn't the light of a transition within Ag's own d or f shells, which wasn't calculated. This hybrid's light, as it's calculated here, wasn't checked against measurement.", "Where Ag has a partly filled d or f shell, its levels are less sure, since its starting structures and spins come from semilocal functionals, and a hybrid too can misplace such a shell. That near the valence-band top, and at so high a charge, (+2/+1) may not lie in the gap at all, given the error of the correction for the cell's size.", "No starting structure put a second hole into the first one's distortion, so a state with two may lie lower than any here, which would deepen its level or add one.", "The charge +1 is stable by only 0.08 eV, which is within this method's error, so it may not be stable at all.", "The search can miss holes that are trapped on separate anions, and the hybrid was given a further start for them only where its notes say so, on one choice of atoms. So a state with several holes may lie lower than any here, by some tenths of an eV or more, which would move or add levels on the valence band's side."]}, "run_times": ["HSE06 single point, with a search for lower states, in our DFT code, 2 runs (48 atoms): 82 to 198 s each on 8 vCPUs (AMD EPYC, Intel Xeon).", "HSE06 relaxation, with a search for lower states, in our DFT code, 7 runs (48 atoms): 113 to 2,695 s each on 8 vCPUs (AMD EPYC, Intel Xeon).", "HSE06 band edges of the host in our DFT code, 2 runs (4 atoms): 7 to 9 s each on 16 vCPUs (AMD EPYC).", "HSE06 relaxation of the host's own cell in our DFT code (4 atoms): 27 s on 8 vCPUs (Intel Xeon).", "DD-RSH-CAM single point, with a search for lower states, in our DFT code, 2 runs (48 atoms): 102 to 247 s each on 8 vCPUs (AMD EPYC).", "DD-RSH-CAM relaxation, with a search for lower states, in our DFT code, 8 runs (48 atoms): 201 to 3,708 s each on 8 vCPUs (AMD EPYC, Intel Xeon).", "DD-RSH-CAM band edges of the host in our DFT code, 2 runs (4 atoms): 10 to 18 s each on 16 vCPUs (AMD EPYC).", "DD-RSH-CAM relaxation of the host's own cell in our DFT code (4 atoms): 16 s on 8 vCPUs (Intel Xeon).", "HSE06 single point of a reference in our DFT code, 2 runs (1 to 2 atoms): 9 to 24 s each on 8 vCPUs (AMD EPYC).", "r²SCAN+rVV10 single point, with a search for lower states, in our DFT code, 3 runs (48 atoms): 36 to 42 s each on 8 vCPUs (AMD EPYC).", "r²SCAN+rVV10 single point of a reference in our DFT code, 2 runs (1 to 2 atoms): 4 s each on 8 vCPUs (AMD EPYC)."]}